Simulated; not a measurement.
{"formula": "HfCo4Si2", "space_group": "P4_2/mnm", "property": "plasma frequency and Fermi velocity", "method": {"name": "r²SCAN", "program": "The DFT code and BoltzTraP2 26.3.1", "known_error": "In our tests on 28 metals, its plasma frequencies missed the measured ones by 13% in the median and were mostly too high, most of all in the magnets Fe and FeSn, at 1.7 and 2.6 times the measured."}, "notes": ["BoltzTraP2 interpolated the bands from 768 irreducible k-points. The sums over the Fermi surface are at 300 K, without spin–orbit coupling. The plasma frequency is Drude's, unscreened. All electrons are taken to have one mean free path λ, which isn't calculated. Correlations that make electrons heavier are left out.", "These are the figures of the magnetic order that is given, and can change much with that order.", "The remaining notes are on the crystal's structure and ground state.", "r²SCAN puts the magnetic metals Cr, Fe and Co too low in energy beside many of their compounds, so one that has been made can seem unstable, most of all where that element is among its competing phases.", "r²SCAN can give a metal moments that are too large, or that the real one lacks, and can choose the wrong order."], "values": {"plasma_frequency_eV": 3.3, "rms_fermi_velocity_1e5_m_per_s": 2.7, "resistivity_times_mean_free_path_1e-16_ohm_m2": 14.6, "lowest_plasma_frequency_eV": 3.23, "highest_plasma_frequency_eV": 3.44, "resistivity_times_mean_free_path_along_best_axis_1e-16_ohm_m2": 14.4, "resistivity_times_mean_free_path_along_worst_axis_1e-16_ohm_m2": 15.2, "spin_polarisation_of_current_percent": 59}, "structure": {"cell": {"a": 6.831, "c": 3.733}, "sites": [["Hf", "2a", 0, 0, 0], ["Co", "8i", 0.1524, 0.5921, 0], ["Si", "4f", 0.2846, 0.2846, 0]], "relaxed_in": "r²SCAN", "starting_structure": "a calculated one from the Alexandria database"}, "ground_state": {"method": "r²SCAN", "program": "dft", "energy_above_hull_meV_per_atom": 79, "magnetic_order": "ferromagnetic"}, "notes_on_the_results": {"notes": ["The plasma frequency is 3.23 eV in the ab plane and 3.44 along c, with a root mean square of 3.30.", "The resistivity times λ is 14.4 × 10⁻¹⁶ Ω m² in the ab plane and 15.2 along c, with a harmonic mean of 14.6.", "The mean plasma frequency is 2.94 eV for the majority spin and 1.50 eV for the minority spin, which add in squares. In these sums the two spins have 0.27 and 0.44 states per eV and atom, with root-mean-square velocities of 3.92 and 1.55 × 10⁵ m/s. With one relaxation time, the current's spin polarisation is 59%, in favour of the majority spin."]}, "run_times": {"this_property": ["r²SCAN single point with band energies, 8 runs (14 atoms, 512 k-points, spin-polarised): from 19 s (bands at 54 k-points) to 95 s (bands at 320 k-points) on 16 vCPUs (Intel Xeon), summing to 8.7 min.", "BoltzTraP2, band interpolation and Boltzmann transport, 4 runs (14 atoms, 19 bands): from 5 s (54 irreducible k-points) to 9 s (768 irreducible k-points) on 4 vCPUs (AMD EPYC), summing to 25 s.", "Together these used 2.3 vCPU-hours."]}}